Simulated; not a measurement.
{"step": "TiI4* → TiI3* + I*", "covered_by": "CH3CH(CH2)CH3*, 5 in the cell, or 3.7 a nm²", "abbreviations": {"CH3CH(CH2)CH3": "isobutyl, C4H9"}, "face": "γ-TiAl(110)", "about": "Part of a network of reactions for the thermal atomic layer deposition of TiAl on itself. The slab was cut from the crystal at rev-vdW-DF2's lattice (a = 2.808, c = 4.064 Å), and is 8.4 Å thick, with its lowest 57% of atoms held and Al outermost. Its indices are those of the usual four-atom cell, whose a is √2 times that one. In rev-vdW-DF2 it had the lowest surface energy, by only 1 to 3%, of 8 endings of 5 low-index faces that aren't polar, each in its smallest cell, at chemical potentials midway between those of the film's equilibria with its two neighbouring solids. In rev-vdW-DF2's tests of this slab with Cl, CO and an adatom, a finer k-mesh than the energies' moved an energy of adsorption by up to 0.02 eV (1.3%), a wider cell (where the site was the same) by 0.02 eV (1.4%), and more held layers by 0.09 eV (6.0%), where the percentages are of those energies' mean size. The film is taken to be this form of the crystal, though it may grow in another, or be amorphous. The clean slab has no moment in rev-vdW-DF2, but r²SCAN+rVV10 has a magnetic state that is 5 meV an atom lower, which isn't used.", "method": "Plane-wave PAW DFT in our DFT code. rev-vdW-DF2 made the structures and vibrations, from starts that learned potentials proposed, and r²SCAN+rVV10, optB88-vdW and RPBE are single points on those structures. optB88-vdW is close kin to rev-vdW-DF2, so their agreement shows little. RPBE has no dispersion, so it binds large fragments too weakly, to the slab and to each other. A star marks what is adsorbed. Energies are electronic, with no zero-point energy unless they say so. PET-MAD ran with D3 dispersion. The slab is Al48Ti36, with its lowest 48 atoms held, in a cell of 1.37 nm² by 27.5 Å, with a dipole correction. Its k-mesh is 2×2 shifted for structures and 3×3 for energies, which are extrapolated from a Gaussian smearing of 0.2 eV. Each energy had a search for lower electronic states. rev-vdW-DF2's also tested for a magnet, and the other methods have spin only where it found one. In a bond or a structure the slab's atoms are marked (s) and the layer's (l), and z is from the slab's highest atom under the layer alone. Atoms count as bonded within 1.22 times the sum of their covalent radii plus 0.1 Å, and hollows of different stacking aren't told apart. Wavenumbers are with the slab held still, so by the reduced mass the stretch of a bond to one of its atoms is too low, by up to about half where that atom is much the lighter. The layer is held still too, so the stretch of a heavy atom's bond to one of its light atoms can be several times too low. The layer's copies are spectators, and whatever the equation names is added to them. Every structure has that same count, which stay whole on the slab but are arranged anew, and its energy is taken against the layer alone, as its own search arranged it, which needn't be the lowest way. What is added can squeeze the spectators into the rest of a small cell, which can cost more than on a wide face at this coverage. Only a metal atom that is added, bare or in a complex, may bond to spectators, and not if one of its ligands is their like. Any other bond to one counts as another species, and so as another step. Whether such a layer would form, or last at a process's temperature, isn't tested here. Each reactant and product is at its lowest found, in a cell of its own with the whole layer. But TiI4* was sought by landing the free molecule, so a lower form may lie behind a barrier. A path may pass through such a form, and the values still count from the given one.", "the_layer_alone_in_rev-vdW-DF2": {"copies_by_their_bonds": {"C to 1 Al": 4, "C to 1 Al; C to 1 Al and 2 Ti; H to 1 Ti (×2)": 1}, "it_rebuilds_the_face": "It moves atoms of the slab by up to about 1.4 Å."}, "search": "The learned potential PET-MAD began 18 scans and 40 guesses with the bonds half made, tried tops in 112 further arrangements of the spectators, and refined the lowest. DFT tried 4 of its lowest paths, and a lower one may exist. Moves between sites, of the spectators too, are taken to be faster than the step.", "known_errors": ["Against 15 barriers of small molecules on Ru, Rh, Ir and NiAl, derived from measurements (three are those of functionals that match molecular beams, one of them RPBE), the mean absolute error was 0.41 eV (46% of the mean size) in rev-vdW-DF2, 0.50 (55%) in r²SCAN+rVV10, 0.35 (39%) in optB88-vdW and 0.16 (18%) in RPBE. On average rev-vdW-DF2 put the 7 from the gas 0.56 eV (77%) too low, the 5 splittings on the surface 0.29 eV (31%) too low and the 3 recombinations 0.28 eV (22%) too high. In rev-vdW-DF2, 29 differences between them of over 0.2 eV (0.87 on average) were 58% off, and 86% had the right sign. So rev-vdW-DF2 missed our pass mark (0.2 eV and 25%, with differences under 50% off and 85% right in sign). RPBE met it. Trends between faces are barely tested. No measured case had a halogen, a precursor or a large ligand, or was on Mo or a silicide.", "In all 26 whole reactions that were checked against tabulated enthalpies (of metal halides, carbonyls and RuO₄), all four methods put the way from the gaseous precursor to the film too far uphill, by a mean 1.6 to 1.9 eV a molecule (47% to 57% of the mean size). Their spread doesn't show this error, and how it's shared among the steps is unknown.", "That check is of clean faces. Among spectators only two values were checked, water's binding among O on Ru and CO's barrier to burning among O on Rh (with 0.44 of a layer, against the measured 0.5), and the mean absolute error was 0.18 eV (20% of the mean size) in rev-vdW-DF2, 0.33 (37%) in r²SCAN+rVV10, 0.18 (21%) in optB88-vdW and 0.27 (30%) in RPBE. These are too few for a pass.", "A lower arrangement may exist. A fragment that is no step's reactant has seldom had such a start.", "Of 161 random states and tops on covered faces, a search twice as long from another seed found one lower by over 0.1 eV for 29 (18%), by 1.12 eV at most, and only a higher one for 25. It found one for 1 of the 2 that had none.", "In 14 random cases with no spin in the narrower cells, VASP's r²SCAN+rVV10 gave the saddles' heights over their two ends within 0.008 eV of this program's on average (1.0% of their mean size), and 0.04 eV at worst."], "outcome": "The top is a saddle that was converged on DFT's forces, with a negative curvature along its mode. DFT relaxations from its two sides gave the structures before and after it. Those could stop at 0.05 eV/Å, so either may be a shelf and no true minimum.", "top_above_the_reactants_eV": {"covered": {"r²SCAN+rVV10": 1.24, "optB88-vdW": 1.56, "RPBE": 2.64}, "clean": {"rev-vdW-DF2": 0.13, "r²SCAN+rVV10": 0.11, "optB88-vdW": 0.17, "RPBE": 0.22}}, "top_above_the_free_molecule_eV": {"covered": {"r²SCAN+rVV10": 0.4, "optB88-vdW": 0.58, "RPBE": 3.74, "signs": "agree"}, "clean": {"rev-vdW-DF2": -0.86, "r²SCAN+rVV10": -0.84, "optB88-vdW": -0.95, "RPBE": 0.05}}, "rise_of_the_top_from_the_clean_face_eV": {"r²SCAN+rVV10": 1.25, "optB88-vdW": 1.53, "RPBE": 3.69, "signs": "agree"}, "rates": {"about": "By transition-state theory, at kT/h over the highest in free energy of the top and the two sides, with no tunnelling, diffusion or count of equivalent paths. Where two fragments meet, a constant is per site, and is to be multiplied by both coverages. The adsorbate's atoms vibrate harmonically on a rigid slab, with imaginary modes and those under 50 cm⁻¹ raised to that, which understates the entropy of what is loosely bound. They leave out the layer's own vibrations and the entropy of its arrangements. The products apart have no energy here, so no rise to them is counted.", "°C": [200, 300, 400], "forward": {"rev-vdW-DF2_zero_point_change_to_the_top_eV": -0.01, "rev-vdW-DF2_prefactor_over_the_top_at_300_°C_per_s": "2.2e+11", "log10_rate_constant_per_s": {"rev-vdW-DF2": [-3.3, -0.8, 1.1], "r²SCAN+rVV10": [-1.7, 0.6, 2.2], "optB88-vdW": [-5.2, -2.3, -0.2], "RPBE": [-16.7, -11.8, -8.3], "range": [15.0, 12.4, 10.5], "range_without_RPBE": [3.5, 2.9, 2.4]}}, "from_the_gas": {"about": "Of an ideal gas that is trapped at every collision, and then either leaves or takes this step, on 15 sites a nm². It assumes a free way to where the path begins, which may be a ready hole in the layer, so the real chance may be orders of magnitude lower.", "collisions_per_site_and_s_at_10_Pa": [3400.0, 3100.0, 2900.0], "log10_chance_per_collision_if_the_way_in_is_free": {"rev-vdW-DF2": [-12.7, -11.4, -10.4], "r²SCAN+rVV10": [-10.6, -9.7, -9.0], "optB88-vdW": [-12.5, -11.2, -10.3], "RPBE": [-46.2, -39.0, -34.0], "range": [35.6, 29.3, 25.0], "range_without_RPBE": [2.1, 1.7, 1.4]}}}, "in_rev-vdW-DF2": {"apart": {"TiI4*": "no bond to the slab"}, "along_the_path": {"before": {"eV_against_the_top_on_the_structures_mesh": -0.13, "parting_Ti1–I4_Å": 2.95, "bonded": "Ti to 4 Al and 1 Ti; I to 2 Al (×2); I to 1 Al; Ti to a spectator's C; Ti to a spectator's H"}, "top": {"eV_against_the_top_on_the_structures_mesh": 0.0, "parting_Ti1–I4_Å": 3.55, "bonded": "Ti to 3 Al and 1 Ti; I to 2 Al; I to 2 Al and 1 Ti; I to 1 Al; Ti to a spectator's H; Ti to a spectator's C"}, "after": {"eV_against_the_top_on_the_structures_mesh": -1.33, "parting_Ti1–I4_Å": 5.96, "bonded": "Ti to 4 Al and 1 Ti; I to 2 Al (×2); I to 1 Al; I to 2 Al and 2 Ti; Ti to a spectator's C; Ti to a spectator's H"}}, "at_the_top": {"bonds_to_the_slab_Å": {"Ti1–Al(s)": [2.8, 2.93, 3.08], "Ti1–Ti(s)": [2.99], "I3–Al(s)": [2.8, 2.86], "I4–Al(s)": [2.7, 2.82], "I4–Ti(s)": [3.37], "I5–Al(s)": [2.74]}, "own_bonds_Å": {"Ti1–I2": 3.03, "Ti1–I3": 2.84, "Ti1–I5": 2.74}, "bader_charge_e": -1.15, "bader_charges_e": {"Ti1": 1.21, "I2": -0.51, "I3": -0.63, "I4": -0.63, "I5": -0.59}, "work_function_eV": {"the_layer_alone": 4.2, "with_it": 4.56}, "moment_of_the_cell_μB": 0.55, "wavenumbers_cm-1": "17i 41 48 56 63 75 79 81 99 100 116 117 148 190 226", "to_the_nearest_spectators_Å": ["Ti1–H(l) 2.02", "Ti1–C(l) 2.57", "I3–H(l) 2.71", "I4–H(l) 2.88"], "structure_Å": "Ti1 0.00 0.00 0.97; I2 -0.43 0.78 3.86; I3 1.72 2.17 1.56; I4 -2.78 2.18 1.27; I5 1.79 -1.73 2.10; Ti(s) 0.24 -0.45 -1.98; Al(s) -1.77 -1.85 -0.47; Al(s) 2.42 0.78 -0.76; Al(s) -1.85 0.91 -0.92; Al(s) 2.50 3.67 -0.75; Ti(s) -4.06 2.34 -1.85; Al(s) -1.84 3.79 -0.84; Al(s) 2.13 -1.96 -0.61; H(l) -1.25 -0.97 2.21; C(l) -1.94 -1.57 1.56; H(l) 2.19 4.80 2.03; H(l) -4.47 -0.16 1.29"}}, "notes": ["TiI4* is bound differently on the clean face (I to 1 Al (×3)), so the two faces' values are of unlike states.", "On the clean face, the reactants are still whole on both sides of the saddle, so it only changes how they're bound. ", "The two faces' tops are bound in unlike ways, so their difference includes a change of path.", "In RPBE the reactant lies above the free molecule at this structure, so barriers and rates from that state mean little there."], "doubts": ["Some of these results are doubtful; see the notes after them."], "notes_on_the_results": {"doubts": ["TiI4*, with the layer, moves an atom of the slab by about 1.45 Å, so it doesn't simply lie on the face as that was cut.", "TiI4* has a moment, but r²SCAN+rVV10 would make the whole slab a magnet. So that method ran without spin, and its energy includes rev-vdW-DF2's change with spin, of -0.02 eV.", "In rev-vdW-DF2 2 of 6 starts of TiI4* didn't stay as they were. The lowest of those moved an atom of the surface by 2.3 Å, 0.76 eV above the given state.", "TiI4* on the clean face has a moment, but r²SCAN+rVV10 would make the whole slab a magnet. So that method ran without spin, and its energy includes rev-vdW-DF2's change with spin, of -0.06 eV.", "TiI4* on the clean face has a moment in RPBE that differs from rev-vdW-DF2's by over 2 μB, so that energy may include the slab's own magnetism.", "The top, with the layer, moves an atom of the slab by about 1.36 Å, so it doesn't simply lie on the face as that was cut.", "The top has a moment, but r²SCAN+rVV10 would make the whole slab a magnet. So that method ran without spin, and its energy includes rev-vdW-DF2's change with spin, of -0.02 eV.", "The clean face's top has a moment, but r²SCAN+rVV10 would make the whole slab a magnet. So that method ran without spin, and its energy includes rev-vdW-DF2's change with spin, of -0.08 eV.", "The clean face's top has a moment in RPBE that differs from rev-vdW-DF2's by over 2 μB, so that energy may include the slab's own magnetism."]}, "run_times": ["a search for a fragment's layers with the learned potential PET-MAD (214 atoms): 9,742 s on 16 vCPUs (AMD EPYC).", "anneals by molecular dynamics, and relaxations with a learned potential, and not DFT (149 atoms): 112 s on one shared H100.", "relaxations with a learned potential, and not DFT (149 atoms): 2 s on one shared H100.", "rev-vdW-DF2 relaxation of a slab in our DFT code, 5 runs (149 atoms): 133 to 330 s each on 16 vCPUs (AMD EPYC).", "rev-vdW-DF2 single point on a slab in our DFT code, with a search for lower electronic states, 3 runs (149 to 154 atoms): 92 to 358 s each on 16 vCPUs (AMD EPYC, Intel Xeon).", "a search for a fragment's poses with the learned potential PET-MAD (89 atoms): 401 s on 16 vCPUs (AMD EPYC).", "a search for a step's saddles with the learned potential PET-MAD, 2 runs (89 to 154 atoms): 1,313 to 3,831 s each on 16 vCPUs (AMD EPYC, Intel Xeon).", "a search for a fragment's poses among spectators with the learned potential PET-MAD (154 atoms): 4,840 s on 16 vCPUs (Intel Xeon).", "rev-vdW-DF2 search for a saddle and its ends in our DFT code, with the learned potential PET-MAD choosing the steps (154 atoms): 2,979 s on 16 vCPUs (AMD EPYC).", "r²SCAN+rVV10 single point on a slab in our DFT code, with a search for lower electronic states, 2 runs (149 to 154 atoms): 266 to 440 s each on 16 vCPUs (AMD EPYC, Intel Xeon).", "optB88-vdW single point on a slab in our DFT code, with a search for lower electronic states (149 atoms): 78 s on 16 vCPUs (AMD EPYC).", "RPBE single point on a slab in our DFT code, with a search for lower electronic states (149 atoms): 63 s on 16 vCPUs (AMD EPYC).", "rev-vdW-DF2 single point on a slab in our DFT code, with a search for lower electronic states (154 atoms): 223 s on 32 vCPUs (AMD EPYC).", "optB88-vdW single point on a slab in our DFT code, with a search for lower electronic states (154 atoms): 258 s on 32 vCPUs (Intel Xeon).", "RPBE single point on a slab in our DFT code, with a search for lower electronic states (154 atoms): 347 s on 32 vCPUs (AMD EPYC).", "rev-vdW-DF2 force constants of an adsorbate by finite differences in our DFT code (154 atoms): 884 s on 16 vCPUs (AMD EPYC)."]}